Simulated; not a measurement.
{"formula": "Mg2Si", "space_group": "Fm-3m", "property": "the elastic constants, and the bulk, shear and Young's moduli, in HSE06", "method": {"name": "small strains in HSE06, starting from the crystal as relaxed in HSE06", "program": "dft", "run_in": "HSE06", "as_run": ["The DFT code strained the relaxed crystal in HSE06. Its stresses are corrected for a coarse k-mesh by runs of r²SCAN."], "in_general": "The crystal is relaxed in HSE06, with D3 dispersion if its ground state is in HSE06+D3 or has layers, chains or molecules, and strained slightly along each independent direction, in its magnetic order. Each cell's atoms are relaxed on a coarse k-mesh, and r²SCAN's change of stress on a fine one corrects for that, except in magnetic, correlated or nearly gapless insulators. The moduli are Hill's means at 0 K. The DFT code relaxes the crystal and each strained cell's atoms, and gives the stresses. Our own scripts combine them and fit the constants."}, "notes": ["The DFT code strained the relaxed crystal in HSE06. Its stresses are corrected for a coarse k-mesh by runs of r²SCAN."], "values": {"bulk_modulus_in_HSE06_in_GPa": 58, "shear_modulus_in_HSE06_in_GPa": 50, "Young's_modulus_in_HSE06_in_GPa": 116}, "structure": {"cell": {"a": 6.338}, "sites": [["Mg", "8c", 0.25, 0.25, 0.25], ["Si", "4a", 0, 0, 0]], "relaxed_in": "HSE06", "starting_structure": "a measured one from the Crystallography Open Database"}, "notes_on_the_results": {"notes": ["Elastic constants in GPa (atoms relaxed under strains of about 1%): C₁₁ = 126, C₁₂ = 23.7, C₄₄ = 48.9.", "A polycrystal, by Hill's mean: bulk modulus 57.9 GPa, shear modulus 49.9 GPa, Young's modulus 116 GPa, Poisson's ratio 0.17.", "Held at the hybrid's lattice and not its own, and with its atoms relaxed, r²SCAN gives a bulk modulus of 58.2 GPa and a shear modulus of 51.2 GPa."]}, "run_times": {"this_calculation": ["r²SCAN relaxation in a fixed cell for the elastic constants (3 atoms, 17×17×17 k-mesh, 1 step): 12 s on 4 vCPUs (Intel Xeon).", "r²SCAN relaxation in a fixed cell for the elastic constants, 2 runs (3 atoms, 17×17×17 k-mesh, 3 steps): 10 to 13 s each on 16 vCPUs (Intel Xeon).", "HSE06 relaxation in a fixed cell for the elastic constants, 2 runs (3 atoms, 5×5×5 k-mesh, 1 step): 4 to 5 s each on 16 vCPUs (Intel Xeon).", "r²SCAN single point for the elastic constants, 4 runs (3 atoms): from 1 s (5×5×5 k-mesh) to 11 s (17×17×17 k-mesh) on 4 vCPUs (Intel Xeon), summing to 26 s.", "Together these used 11 vCPU-minutes."]}}